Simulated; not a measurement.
{"formula": "Li2UPu3S6", "space_group": "C2/m", "property": "magnetic ground state among collinear orders", "method": {"name": "r²SCAN", "program": "dft", "known_error": "On compounds of Ce, Yb and the actinides in our tests, it told rightly whether a magnet has a net moment or is an antiferromagnet in 29 of 41, and gave moments to 30 of 43 that have no magnetic order."}, "notes": ["The moments are spins alone, and a site's is that within a sphere whose radius is about 0.4 of its atom's shortest bond.", "A label such as Pu1 counts that element's sites, in the structure's order.", "The values with spin–orbit coupling rest on a further run, with no atom moved and the spins started along c. All the others leave it out. A small change in an actinide's spin doesn't show that the coupling matters little.", "A partly filled 5f shell has several states in r²SCAN, and a calculation can end in one that is up to 0.1 eV per atom above the lowest, with another gap and another ranking of the magnetic orders. In our tests, r²SCAN's volumes for metals with moments on uranium, plutonium or americium ran from 6% too small to 15% too large.", "The moments on uranium and plutonium are the spins alone, without the orbital moment, which opposes the spin and is usually as large or larger. The real moments on uranium and plutonium, and their order, may be quite different, and in many such metals they vanish. With five 5f electrons plutonium's real moment is about 1 μB at most, and with six it is zero, so a larger spin here doesn't mean a larger real moment.", "r²SCAN can give a metal moments that are too large, or that the real one lacks, and can choose the wrong order."], "caution": "Some of these results are doubtful; see the notes after them.", "values": {"magnetic_order": "antiferromagnetic", "kind_of_order_is_decided_in_this_method": false, "net_moment_μB_per_formula_unit": 0.0, "site_moments_μB": {"U": [2.53, -2.53], "Pu1": [4.97, -4.97], "Pu2": [4.9, -4.9], "S2": [0.05, -0.05], "S3": [0.05, -0.05]}, "with_spin_orbit": {"sizes_of_spin_moments_μB": {"U": 2.36, "Pu": 4.71}}, "without_it_on_the_same_k_points": {"sizes_of_spin_moments_μB": {"U": 2.53, "Pu": 4.92}}, "list_of_orders": [{"order": "the ground state's order (spins opposed in none of the U–U pairs at 3.94 Å, half of the Pu2–Pu2 pairs at 3.94 Å, none of the Pu1–Pu2 pairs at 3.96 Å, none of the Pu1–U pairs at 3.98 Å, all of the Pu2–U pairs at 5.55 Å and none of the Pu1–U pairs at 5.60 Å)", "energy_meV_per_magnetic_atom": -14.0}, {"order": "parallel spins with another filling of the orbitals", "energy_meV_per_magnetic_atom": -13.5}, {"order": "parallel spins", "energy_meV_per_magnetic_atom": 0}, {"order": "spins opposed in none of the U–U pairs at 3.94 Å, half of the Pu2–Pu2 pairs at 3.94 Å, all of the Pu1–Pu2 pairs at 3.96 Å, all of the Pu1–U pairs at 3.98 Å, all of the Pu2–U pairs at 5.55 Å and all of the Pu1–U pairs at 5.60 Å", "energy_meV_per_magnetic_atom": 37}]}, "structure": {"cell": {"a": 17.268, "b": 3.961, "c": 7.937, "beta": 102.12}, "sites": [["Li", "4i", 0.3236, 0, 0.6414], ["U", "2a", 0, 0, 0], ["Pu", "2c", 0, 0, 0.5], ["Pu", "4i", 0.3318, 0, 0.1765], ["S", "4i", 0.1663, 0, 0.08], ["S", "4i", 0.1679, 0, 0.5741], ["S", "4i", 0.4981, 0, 0.7489]], "relaxed_in": "r²SCAN", "starting_structure": "a calculated one from the Alexandria database"}, "ground_state": {"method": "r²SCAN", "program": "dft", "energy_above_hull_meV_per_atom": 43}, "notes_on_the_results": {"notes": ["By their coarse meshes of k-points, the list's energies can be several meV off.", "The magnetic order is undecided, since a last start reached a state below the one that is given, and no other orders were tried there. Spins are parallel out to 4.00 Å, and opposed in all of the Pu2–Pu2 pairs at 4.05 Å and in all of the Pu2–U pairs at 5.61 Å. The spins form (100) layers 2.8 Å apart, three up and three down. The pairs that S bridges at over 140° are Pu–S–U at 5.61 Å (177 to 179°), 1/3 opposed.", "This is the lowest state, but for one that is told of below, found from 15 collinear starts. The list's distances and energies, per U or Pu atom, are from rougher runs with fewer k-points, on the structure relaxed from parallel spins. With the two compared states relaxed and with the full k-points, this state lies 347 meV per U or Pu atom below parallel spins. The list leaves out further states, from +27 up.", "This order ends lower than in the list, after a relaxation that strains the crystal by up to 1.4% and shifts atoms by up to 0.06 Å.", "Relaxed from the opposed order's symmetrised structure and larger moments, the crystal reaches a state with parallel spins that lies 3.1 meV per U or Pu atom below the state that is given.", "DFT can miss strong correlation in the 5f bands of uranium and plutonium, so the real states at the Fermi level may be quite different.", "Spin–orbit coupling takes the ground state's density of states at the Fermi level from 0.32 to 0.40 per eV per atom."]}}